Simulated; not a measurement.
{"formula": "AgHg2BS4", "space_group": "Pmn2_1", "property": "elastic stiffness", "method": {"name": "r²SCAN, from the stresses under strains of about 1% with the atoms relaxed, at 0 K", "program": "dft", "known_error": "In our tests of r²SCAN on semiconductors and insulators without moments, the bulk modulus was typically 6% from the measured one (167 crystals), and the shear modulus 4%, mostly too high (57)."}, "notes": ["The constants are the independent ones, in Voigt's notation, with x along a and y in the plane of a and b.", "The first three moduli are a polycrystal's, as Hill's means of Reuss's and Voigt's bounds, and they give the sound speeds and the Debye temperature. The hydrostatic bulk modulus is a single crystal's, in the limit of zero pressure. The minimum conductivity is Cahill's estimate of what vibrations alone would carry in the same solid fully disordered, at high temperature, and isn't the crystal's.", "An elastically stable crystal can still have unstable vibrations.", "The values leave out spin–orbit coupling.", "The remaining notes are on the crystal's structure and ground state.", "r²SCAN puts Cu's and Ag's filled d levels too high, so such a compound's gap is typically 0.6 to 1.1 eV too narrow, and can close."], "structure": {"cell": {"a": 7.796, "b": 6.621, "c": 6.456}, "sites": [["Ag", "2a", 0, 0.148, 0], ["Hg", "4b", 0.2432, 0.2992, 0.4694], ["B", "2a", 0, 0.8108, 0.4944], ["S", "2a", 0, 0.0816, 0.6084], ["S", "2a", 0, 0.8099, 0.1947], ["S", "4b", 0.2088, 0.6784, 0.5848]], "relaxed_in": "r²SCAN", "starting_structure": "a calculated one from the Alexandria database"}, "values": {"bulk_modulus_GPa": 67.3, "shear_modulus_GPa": 21.5, "young_modulus_GPa": 58.3, "poisson_ratio": 0.36, "elastically_stable": true, "elastic_constants_GPa": {"C11": 90.9, "C12": 52.5, "C13": 48.1, "C22": 97.1, "C23": 51.0, "C33": 117, "C44": 18.4, "C55": 21.1, "C66": 18.8}, "density_g_per_cm3": 6.46, "hydrostatic_bulk_modulus_GPa": 67.0, "bulk_modulus_bounds_GPa": [67.0, 67.6], "shear_modulus_bounds_GPa": [21.2, 21.9], "universal_anisotropy_index": 0.18, "bulk_over_shear_modulus": 3.13, "young_moduli_along_x_y_z_GPa": [57.8, 60.9, 83.4], "linear_compressibilities_along_x_y_z_per_TPa": [6.07, 4.97, 3.89], "longitudinal_sound_speed_km_per_s": 3.85, "transverse_sound_speed_km_per_s": 1.83, "mean_sound_speed_km_per_s": 2.05, "debye_temperature_K": 222, "minimum_lattice_thermal_conductivity_W_per_m_K": 0.55}, "ground_state": {"method": "r²SCAN", "program": "dft", "energy_above_hull_meV_per_atom": 29, "magnetic_order": "none"}, "run_times": {"this_property": ["r²SCAN relaxation in a fixed cell for the elastic constants, 4 runs (16 atoms, 160 k-points): from 41 s (6 steps) to 1.7 min (7 steps) on 16 vCPUs, summing to 4.3 min.", "r²SCAN relaxation in a fixed cell for the elastic constants, 3 runs (16 atoms, 160 k-points): from 5 s (5 steps) to 6 s (7 steps) on one H100 GPU, summing to 16 s.", "r²SCAN single point for the elastic constants (16 atoms, 160 k-points): 11 s on 16 vCPUs (AMD EPYC).", "Together these used 71 vCPU-minutes and 16 s of an H100."]}}